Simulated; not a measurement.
{"formula": "CaAuF6", "space_group": "P-1", "property": "band gap", "method": {"name": "HSE06, without phonons or spin–orbit coupling, but for the values that name the coupling", "program": "dft", "known_error": "We have no test on such magnets, and in our tests on 44 magnetic insulators of 3d metals HSE06 missed the measured gap by 0.7 eV on average."}, "notes": ["Whether the gap is direct is judged in the zone of the magnetic cell, which is twice as large as the crystal's primitive cell and folds its bands.", "That is with the moments along c, and is only an estimate, since a magnet's band edges may be other states in the two methods.", "The remaining notes are on the crystal's structure and ground state.", "r²SCAN can choose the wrong magnetic order, or give one to a crystal that really has none."], "values": {"band_gap_eV": 2.48, "gap_type": "indirect", "least_direct_gap_eV": 2.52, "band_gap_with_spin_orbit_eV": 2.43, "sizes_of_the_largest_moments_within_atomic_spheres_μB": {"Au": 0.4, "F": 0.21}}, "structure": {"cell": {"a": 4.226, "b": 5.304, "c": 5.633, "alpha": 96.79, "beta": 111.68, "gamma": 101.35}, "sites": [["Ca", "1a", 0, 0, 0], ["Au", "1g", 0, 0.5, 0.5], ["F", "2i", 0.0726, 0.6804, 0.2379], ["F", "2i", 0.2576, 0.2537, 0.4405], ["F", "2i", 0.3823, 0.7904, 0.8485]], "relaxed_in": "r²SCAN", "starting_structure": "a calculated one from the Alexandria database"}, "ground_state": {"method": "r²SCAN", "program": "dft", "energy_above_hull_meV_per_atom": 67, "band_gap_eV": 1.14, "band_gap_with_spin_orbit_eV": 1.08, "magnetic_order": "antiferromagnetic"}, "notes_on_the_results": {"notes": ["The gap with spin–orbit coupling is HSE06's, less the 0.05 eV that the coupling takes from the gap in r²SCAN on this structure.", "The remaining notes are on the crystal's structure and ground state.", "The crystal's relaxation began in space group R-3 with 8 atoms in the primitive cell, and didn't keep that symmetry."]}, "run_times": {"this_property": ["HSE06 single point with band energies (16 atoms, 40 k-points, bands at 8 k-points, spin-polarised): 47 s on 16 vCPUs (AMD EPYC)."]}}